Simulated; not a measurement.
{"formula": "Rb2AgYF6", "space_group": "P2_1/c", "property": "spin–orbit splittings at the band edges", "method": {"name": "r²SCAN with spin–orbit coupling", "program": "dft", "known_error": "In our tests on 11 semiconductors with no atom heavier than tellurium, r²SCAN's split-off energies were typically 5% under the measured ones (in Carrier and Wei, arXiv:cond-mat/0403409), while its gaps are usually too narrow, and its spin splittings have had only one test against measurement (Sakano et al., arXiv:1205.3005)."}, "notes": ["The bands, and so the gap, were made self-consistent with spin–orbit coupling, with no atom moved.", "The crystal has an inversion, which with time reversal keeps every level twofold, so no band's spins are split.", "Coordinates of k are in the reciprocal axes of the conventional cell.", "The remaining notes are on the crystal's structure and ground state.", "r²SCAN puts Cu's and Ag's filled d levels too high, so such a compound's gap is typically 1 to 2 eV too narrow, and can close."], "values": {"r²SCAN_gap_without_the_coupling_eV": 3.61, "r²SCAN_gap_with_the_coupling_eV": 3.54, "valence_top_at": "zone-boundary point k = (0, 0.5, 0.5)", "conduction_bottom_at": "Γ", "valence_spin_splitting_meV": 0, "valence_spin_splitting_coefficient_α_eV_Å": 0, "conduction_spin_splitting_meV": 0, "conduction_spin_splitting_coefficient_α_eV_Å": 0}, "structure": {"cell": {"a": 6.391, "b": 6.427, "c": 11.026, "beta": 125.18}, "sites": [["Rb", "4e", 0.2419, 0.0332, 0.7491], ["Ag", "2a", 0, 0, 0], ["Y", "2d", 0.5, 0, 0.5], ["F", "4e", 0.1968, 0.199, 0.4664], ["F", "4e", 0.2658, 0.7301, 0.462], ["F", "4e", 0.3338, 0.02, 0.2649]], "relaxed_in": "r²SCAN", "starting_structure": "a calculated one from the Open Quantum Materials Database"}, "ground_state": {"method": "r²SCAN", "program": "dft", "energy_above_hull_meV_per_atom": 39, "magnetic_order": "none"}, "notes_on_the_results": {"notes": ["Without the coupling, neither edge is a threefold level that lies clear of the other bands, so no split-off energy is given."]}, "run_times": {"this_property": ["r²SCAN+SOC single point with band energies (20 atoms, 24 k-points, with a search for the band edges over many further k-points): 42 s on 16 vCPUs (Intel Xeon)."]}}